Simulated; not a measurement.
{"formula": "Mg4PtGa3", "space_group": "Pmm2", "property": "optical response and colour of a metal", "method": {"name": "r²SCAN", "program": "dft", "known_error": "In our tests on 21 metals, its reflectance near 633 nm missed the measured one by 4 percentage points in the median, but by 19 to 28 in copper, TiN and AuAl₂, and in an earlier test by 38 in VN."}, "notes": ["The spectrum is that of independent particles, without local fields or spin–orbit coupling. The free electrons' damping isn't calculated, but taken as 0.1 eV. The transitions between bands are smeared by 0.1 eV, and their lifetimes, which would smooth peaks and dips, are left out.", "A reflectance is a flat surface's at normal incidence, and the colour is that of its mirror reflection in daylight. They and ε are means over polarisations. The film is free-standing and has that mean ε, and the sunlight is AM1.5G. The sphere is far smaller than the wavelength, and a value for a range is a mean over photon energy.", "The lowest plasmon is taken as the first energy at which ε₁ rises through zero with an ε₂ under 2, or under 5 if that zero is sharp. The strongest peak of energy loss can lie far higher. Over 8 eV ε₁ often grazes zero, so the plasmon can be many eV wide, and another zero could have counted. Its energy hasn't been tested against measurement."], "values": {"unscreened_plasma_energy_of_free_electrons_eV": 5.85, "least_unscreened_plasma_energy_over_polarisations_eV": 3.55, "polarisation_of_plasmon_and_onset": "along a", "lowest_plasmon_eV": 13.22, "interband_onset_eV": null, "reflectance_percent": {"450 nm": 66, "550 nm": 73, "633 nm": 72, "650 nm": 71}, "permittivity_at_633_nm": {"ε1": -8.6, "ε2": 33}, "interband_ε2": {"0.5 eV": 90, "0.75 eV": 50, "1 eV": 39, "1.25 eV": 28, "1.5 eV": 24, "2 eV": 32, "3 eV": 15, "5 eV": 4.3}, "plasmonic_quality_−ε1/ε2_at_633_nm": 0.26, "colour_CIELAB": {"L*": 88, "a*": 0, "b*": 5, "C*": 5}, "sunlight_absorbed_by_an_opaque_piece_percent": 28, "daylight_through_a_10_nm_film_percent": 16, "width_of_hyperbolic_range_eV": 0.0, "absorption_of_a_small_sphere_in_water_um2_per_um3": {"400 to 700 nm": 12, "700 to 1350 nm": 3.2}, "mean_interband_ε2_from_800_to_2500_nm": 42}, "structure": {"cell": {"a": 3.392, "b": 4.218, "c": 10.277}, "sites": [["Mg", "1a", 0, 0, 0], ["Mg", "1b", 0, 0.5, 0.3337], ["Mg", "1c", 0.5, 0, 0.5255], ["Mg", "1d", 0.5, 0.5, 0.8254], ["Pt", "1a", 0, 0, 0.7377], ["Ga", "1b", 0, 0.5, 0.6031], ["Ga", "1c", 0.5, 0, 0.2477], ["Ga", "1d", 0.5, 0.5, 0.0998]], "relaxed_in": "r²SCAN", "starting_structure": "a calculated one from the Alexandria database"}, "ground_state": {"method": "r²SCAN", "program": "dft", "energy_above_hull_meV_per_atom": 72, "magnetic_order": "none"}, "notes_on_the_results": {"notes": ["The free electrons' plasma energy is 5.85 eV (7.2 along a, 6.1 along b and 3.5 along c). The plasmon is given for light polarised along a, where the crystal conducts best. With the transitions between bands, the lowest plasmon lies at 13.22 eV, where that polarisation's ε₁ rises through zero and ε₂, with the free electrons' part, is 0.65.", "Up to 8 eV, the mean ε₂ of the transitions between bands has a local peak of 32 at 2.0 eV. For light polarised along a, the ε₂ of the transitions between bands is already over 1 at 0.3 eV, the lowest energy that is looked at, so no onset is given. A clear window, in which it stays under 1 just above the plasmon, is looked for only where the plasmon lies under 5 eV.", "At 633 nm, by axis, ε is −19 + 11i along a, −7.7 + 41i along b and 0.74 + 46i along c. Depending on the polarisation, it reflects 81% along a, 68% along b and 66% along c, a contrast of 15 points.", "The absorption of a small sphere of it in water has no strong, clear peak between 0.5 and 5 eV, but rises to 95 μm² per μm³ by 5 eV. The sphere's plasmon needs ε₁ near −3.5 and a small ε₂.", "From 1.10 eV to 1.96 eV, ε₁ is negative for one polarisation and positive for another, and that is the widest of several such stretches. But to count as hyperbolic it has to be larger in size than ε₂ in both, and no such range is 0.05 eV wide. Within that stretch it comes nearest at 1.52 eV, where ε is −36 + 17i along a, −5.7 + 28i along b and 13 + 31i along c."]}, "run_times": {"this_property": ["r²SCAN single point with independent-particle optics (8 atoms, 378 k-points, 189-point k-mesh for the optics, 101 bands, k·p interpolation between the k-points): 89 s on 4 vCPUs (AMD EPYC)."]}}